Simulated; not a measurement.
{"fragment": "CHC", "formula": "C2H", "face": "ε-TaN(10-11)", "about": "Part of a network of reactions for the thermal atomic layer deposition of TaN on itself. The slab was cut from the crystal at rev-vdW-DF2's lattice (a = 5.210, c = 2.913 Å), and is 9.2 Å thick, with its lowest 58% of atoms held and N outermost. In rev-vdW-DF2 it had the lowest surface energy of 12 endings with the film's own formula, of 4 low-index faces that aren't polar, each in its smallest cell. In rev-vdW-DF2's tests of this slab with Cl, CO and an adatom, a finer k-mesh than the energies' moved an energy of adsorption by up to 0.02 eV (0.7%), a wider cell (where the site was the same) by 0.006 eV (0.3%), and more held layers by 0.03 eV (1.1%), where the percentages are of those energies' mean size. Vibrations are taken on a rigid slab, so by the reduced mass the stretch of a bond to one of its N, other than H's, can be a quarter or more too low. The film is taken to be this form of the crystal, though it may grow in another, or be amorphous.", "method": "Plane-wave PAW DFT. rev-vdW-DF2 made the structures and vibrations, from starts that learned potentials proposed, and r²SCAN+rVV10, optB88-vdW and RPBE are single points on those structures. optB88-vdW is close kin to rev-vdW-DF2, so their agreement shows little, and RPBE has no dispersion, so it binds large fragments too weakly. A star marks what is adsorbed. Each fragment is alone in its cell on a clean face, where a film that grows is crowded and rough. Energies are electronic, with no zero-point energy unless they say so. The slab is Ta48N48, with its lowest 56 atoms held, in a cell of 1.12 nm² by 25 Å, with a dipole correction. Its k-mesh is 2×2 shifted for structures and 3×3 shifted for energies, which are extrapolated from a Gaussian smearing of 0.2 eV. Each energy had a search for lower electronic states. rev-vdW-DF2's also tested for a magnet, and the other methods have spin only where it found one. Free molecules and solids were relaxed in rev-vdW-DF2 too, in cells and meshes of their own, and each method has one cutoff for them and the slab. Atoms count as bonded within 1.22 times the sum of their covalent radii plus 0.1 Å, and hollows of different stacking aren't told apart. Wavenumbers are with the slab held still, so by the reduced mass the stretch of a bond to one of its atoms is too low, by up to about half where that atom is much the lighter.", "search": "The learned potential PET-MAD relaxed 40 starts, which were made by docking it at random sites. It then tried 16 changes to the lowest. Another learned potential relaxed 96 more starts. DFT relaxed 4 of the proposed structures.", "known_errors": ["Against 9 binding energies of H, O and small molecules on Ru, Rh and Ir, derived from measurements, the mean absolute error was 0.33 eV (29% of the mean size) in rev-vdW-DF2, 0.49 (43%) in r²SCAN+rVV10, 0.33 (29%) in optB88-vdW and 0.29 (25%) in RPBE. In rev-vdW-DF2, all of them were too strong. RPBE's error is mostly that of NH₃ and two alkanes, which it binds too weakly or not at all. In rev-vdW-DF2, 7 differences between them of over 0.2 eV (0.61 on average) were 25% off, and 100% had the right sign. So rev-vdW-DF2 missed our pass mark (0.2 eV and 25%, with differences under 50% off and 85% right in sign). Trends between faces are barely tested. No measured case had a halogen, a precursor or a large ligand, or was on Mo or a compound.", "A random 75 early fragments were searched again, about three times as hard and from another seed. In rev-vdW-DF2 that found a state over 0.1 eV lower (3% of a mean formation energy) in 6 of them, by at most 0.8 eV. The larger ones among them had had about 50 to 65 starts on PET-MAD, where later ones have 112."], "formation_energy_eV": {"reaction": "2 CH4(g) → CHC* + 3.5 H2(g)", "rev-vdW-DF2": 1.87, "r²SCAN+rVV10": 2.04, "optB88-vdW": 1.85, "RPBE": 2.59, "range": "0.74 eV, 35% of their mean size (0.19 eV without RPBE)", "signs": "agree"}, "in_rev-vdW-DF2": {"bonded": "C to 3 Ta (×2)", "bonds_to_the_slab_Å": {"C1–Ta(s)": [2.1, 2.22, 2.4], "C2–Ta(s)": [2.2, 2.48, 2.62]}, "own_bonds_Å": {"C1–C2": 1.39, "C2–H3": 1.11}, "bader_charge_e": -1.5, "bader_charges_e": {"C1": -0.87, "C2": -0.68, "H3": 0.06}, "work_function_eV": {"clean": 4.28, "with_it": 4.38}, "d_band_centre_of_the_bonded_atoms_when_clean_eV": 0.9, "largest_move_of_a_slab_atom_Å": 0.18, "wavenumbers_cm-1": "245 364 443 453 467 731 972 1261 2864", "poses_and_their_eV_above_it_on_the_structures_mesh": [["C to 3 Ta (×2)", 0.0], ["C to 3 Ta; C to 2 Ta", 0.03], ["C to 3 Ta; C to 2 Ta", 0.14], ["C to 3 Ta (×2)", 0.34]], "structure_Å": "C1 0.00 0.00 0.45; C2 0.25 1.34 0.72; H3 0.48 1.64 1.77; Ta(s) 1.67 0.58 -1.16; Ta(s) -1.75 0.57 -0.80; Ta(s) 0.35 -1.85 -0.48; Ta(s) 0.36 3.14 -0.52"}, "run_times": ["a search for a fragment's poses with the learned potential PET-MAD (99 atoms): 232 s on 16 vCPUs (Intel Xeon).", "relaxations with a learned potential, and not DFT (99 atoms): 14 s on one shared H100.", "rev-vdW-DF2 relaxation of a slab, 5 runs (96 to 99 atoms): 72 to 341 s each on 16 vCPUs (AMD EPYC, Intel Xeon).", "rev-vdW-DF2 single point on a slab, with a search for lower electronic states, 4 runs (96 to 99 atoms): 51 to 3,380 s each on 16 vCPUs (Intel Xeon).", "r²SCAN+rVV10 single point on a slab, with a search for lower electronic states, 2 runs (96 to 99 atoms): 271 to 514 s each on 16 vCPUs (AMD EPYC, Intel Xeon).", "optB88-vdW single point on a slab, with a search for lower electronic states, 2 runs (96 to 99 atoms): 78 to 197 s each on 16 vCPUs (AMD EPYC, Intel Xeon).", "RPBE single point on a slab, with a search for lower electronic states, 2 runs (96 to 99 atoms): 116 to 153 s each on 16 vCPUs (AMD EPYC, Intel Xeon).", "rev-vdW-DF2 force constants of an adsorbate by finite differences in the DFT code (99 atoms): 424 s on 16 vCPUs (AMD EPYC)."]}